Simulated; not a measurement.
{"formula": "MgV4O10", "space_group": "P-1", "property": "quasiparticle band gap", "method": {"name": "G₀W₀ from r²SCAN, without phonons or spin–orbit coupling, but for the values that name the coupling", "program": "VASP 6.6.1", "known_error": "In our tests on 16 magnetic insulators of 3d metals, G₀W₀ from r²SCAN missed the measured gap, mostly an optical one, by 0.35 eV on average and by 1.1 at worst, and was usually too narrow."}, "notes": ["The d orbitals of V are filled as in the ground state, but neither r²SCAN nor G₀W₀ has a U.", "The least direct gap is taken within one spin.", "VASP gives the quasiparticle levels, in the ground state's magnetic order, and our own scripts extrapolate them in k-points and basis and interpolate them between k-points.", "Coordinates of k are in the reciprocal axes of the conventional cell.", "The remaining notes are on the crystal's structure and ground state.", "r²SCAN+U can choose the wrong magnetic order, or give one to a crystal that really has none.", "A U can give moments to a compound with one d electron that really has none, as it does the metal SrVO₃, and VO₂, whose ions really pair."], "caution": "The crystal's structure or ground state is in some doubt; see the notes after the results.", "structure": {"cell": {"a": 4.946, "b": 5.268, "c": 7.766, "alpha": 101.8, "beta": 108.23, "gamma": 99.89}, "sites": [["Mg", "1a", 0, 0, 0], ["V", "2i", 0.1553, 0.5965, 0.2072], ["V", "2i", 0.3328, 0.7756, 0.6814], ["O", "2i", 0.057, 0.7481, 0.7789], ["O", "2i", 0.1462, 0.354, 0.9536], ["O", "2i", 0.1866, 0.7742, 0.4499], ["O", "2i", 0.388, 0.9419, 0.1872], ["O", "2i", 0.4772, 0.5123, 0.6943]], "relaxed_in": "r²SCAN+U (U = 1 eV on V)", "starting_structure": "a calculated one from the Materials Project"}, "values": {"band_gap_eV": 1.57, "gap_type": "indirect, but nearly direct", "valence_top_at": "zone-boundary point k = (0, 0, 0.5)", "conduction_bottom_at": "Γ", "least_direct_gap_eV": 1.63, "least_direct_gap_at": "near k = (−0.02, 0.08, 0.19)", "numerical_error_eV": 0.07, "band_gap_with_spin_orbit_eV": 1.56, "band_gap_in_r²SCAN_eV": 0.64, "distance_between_the_two_spins'_valence_tops_eV": 2.42, "distance_between_the_two_spins'_conduction_bottoms_eV": 0.44, "quasiparticle_weight_at_valence_top": 0.67, "quasiparticle_weight_at_conduction_bottom": 0.68}, "ground_state": {"method": "r²SCAN+U", "program": "our DFT code", "energy_above_hull_meV_per_atom": 20, "band_gap_eV": 1.14, "magnetic_order": "ferromagnetic", "kind_of_order_is_decided_in_this_method": false}, "notes_on_the_results": {"notes": ["Both edges belong to the majority spin.", "The valence top of the majority spin lies 2.42 eV above the other spin's, and the conduction bottom of the majority spin lies 0.44 eV below the other spin's. The two bottoms lie 0.51 eV apart in r²SCAN+U and 0.48 eV apart in r²SCAN.", "By their charge within the atoms' spheres, the states at the top are 72% V d and 17% O p, and those at the bottom 77% V d. Those at the other spin's bottom are 79% V d. In these runs r²SCAN's own gap is 0.64 eV. The electrons' permittivity ε∞, in the RPA on r²SCAN's orbitals, is 5.2 on the finest mesh. The quasiparticles' weights Z are 0.67 at the top and 0.68 at the bottom.", "Convergence: meshes of 8 and 12 k-points, with the screening and the empty bands cut off at 100 eV, put the two edge states 1.63 eV apart. Extrapolating the mesh changes that by −0.02 eV, and extrapolating the basis by −0.04 eV. These steps are numerical, and only their sum is G₀W₀'s gap. The basis's effect was found on a coarse mesh, with cutoffs of up to 320 eV, and carried to these states by a fit on their orbitals. The gap's numerical error is about ±0.07 eV, mostly from the basis. The error of the conduction bottoms' distance is about ±0.07 eV.", "With spin–orbit coupling and the spins along c, the gap is 1.56 eV and the two spins' conduction bottoms lie 0.45 eV apart. The shifts are those of like states in self-consistent r²SCAN+U, at the edges' k-points and others near them in energy. That run has a U of 4 eV, starts from the collinear filling of the d orbitals, and tries no other.", "The remaining notes are on the crystal's structure and ground state.", "The magnetic order is undecided, since the lowest states are too close to rank with confidence.", "The gap depends on the order: in r²SCAN+U and on the same k-points, another state, with opposed spins and no net moment, has a gap that is 0.22 eV wider."]}, "run_times": {"this_property": ["Our DFT code, r²SCAN+U single point with band energies (15 atoms, 320 k-points, bands at 5 k-points, spin-polarised): 31 s on 16 vCPUs (AMD EPYC)."]}}